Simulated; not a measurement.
{"formula": "PuBrF6", "space_group": "C2/m", "property": "electric field gradients and quadrupole couplings", "method": {"name": "r²SCAN+rVV10", "program": "dft", "known_error": "In our tests on 74 crystals, none a known magnet or with a U, 83 quadrupole couplings lay typically 10% from the measured ones, but small ones can be far off, and in four salts with nearly degenerate d orbitals Fe's Mössbauer splittings were mostly 1.6 to 3 times too large."}, "notes": ["The gradients are for atoms at rest. Vzz is the tensor's principal value of largest size. A coupling is the size of eQVzz/h, for the isotope's tabulated quadrupole moment Q (Stone, IAEA, INDC(NDS)-0833, 2021). A site's number counts its element's sites in the structure's order.", "Spin–orbit coupling is left out, which can move the gradients at and beside Pu. In our tests it moved some heavy elements' by next to nothing, and Bi's in Bi₂Se₃ by over half.", "The gradients are those of the magnetic state, whose order, uneven filling of the orbitals or slight distortion can give a site a gradient or an asymmetry that the structure's symmetry forbids. Where it makes a site's atoms differ, the largest is given. An NQR line leaves out the hyperfine field of that order, which would split it.", "The remaining notes are on the crystal's structure and ground state.", "A partly filled 5f shell has several states in r²SCAN, and a calculation can end in one that is up to 0.1 eV per atom above the lowest, with another gap and another ranking of the magnetic orders.", "r²SCAN puts the filled 5f levels of plutonium too high and the empty ones too low, so the real gap may be much wider than r²SCAN's, as it was by 1.5 to 2 eV in our tests of three dioxides.", "r²SCAN+rVV10 can choose the wrong magnetic order, or give one to a crystal that really has none."], "caution": "The crystal's structure or ground state is in some doubt; see the notes after the results.", "values": {"sites": {"Pu": {"Vzz_1e21_V_per_m2": null}, "Br": {"Vzz_1e21_V_per_m2": 170, "asymmetry": 0.05, "Vzz_axis": "towards a neighbouring F", "isotope": "79Br", "quadrupole_coupling_size_MHz": 1271, "highest_NQR_line_MHz": 636}, "F1": {"Vzz_1e21_V_per_m2": 16.7, "asymmetry": 0.47}, "F2": {"Vzz_1e21_V_per_m2": 8.46, "asymmetry": 0.41}}}, "structure": {"cell": {"a": 5.138, "b": 8.434, "c": 6.473, "beta": 100.85}, "sites": [["Pu", "2a", 0, 0, 0], ["Br", "2d", 0, 0.5, 0.5], ["F", "4i", 0.4119, 0, 0.1866], ["F", "8j", 0.1005, 0.1673, 0.8099]], "relaxed_in": "r²SCAN+rVV10", "starting_structure": "a calculated one from the Alexandria database"}, "ground_state": {"method": "r²SCAN+rVV10", "program": "dft", "energy_above_hull_meV_per_atom": 133, "magnetic_order": "antiferromagnetic"}, "notes_on_the_results": {"notes": ["In 10²¹ V/m², Vzz comes out as +27.5 (asymmetry 0.08) at Pu. That isn't given as a value, since the f shell may be partly filled, and this calculation can't be relied on for which of its orbitals are filled.", "By Löwdin's projections, Br's p orbital along the axis of Vzz holds 0.60 electrons, and the two across it 1.96 each on average. These counts move charge from anions to cations, so they compare only between sites with like neighbours, and to about 0.03 electron. In our tests such counts followed large changes of a gradient, but not always those of about 10%.", "The remaining notes are on the crystal's structure and ground state.", "The ground state's moments on plutonium are the spins alone, without the orbital moments that spin–orbit coupling brings. The real moments on plutonium, and their order, may be quite different, or they may vanish."]}, "run_times": {"this_property": ["r²SCAN+rVV10 single point with electric field gradients (16 atoms, 160 k-points, spin-polarised): 5.1 min on 16 vCPUs (Intel Xeon).", "r²SCAN+rVV10 single point (16 atoms, 160 k-points, spin-polarised): 7.4 min on 16 vCPUs (Intel Xeon).", "Together these used 3.3 vCPU-hours."]}}